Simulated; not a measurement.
{"series": "on bare W(110): SiH₃L dissociates at its bond to L", "what_changes": "the ligand L", "about": "These values are gathered from the members' own records, and the series may have further members that aren't given here. A pair of members is compared in the methods that have both. The methods disagree on it if two put it in opposite orders, each by more than any stated margin, and it's otherwise too close to tell if one is within that margin. Signs are counted likewise. A percentage is null where the mean size is within the margin. Agreement between methods doesn't show that they're right.", "quantities": [{"quantity": "the largest rise on the whole way from the reactants to the products, any desorption included, in eV", "methods_and_checks": ["Plane-wave PAW DFT on slabs in the DFT code, with no zero-point terms. A learned potential proposed the structures, r²SCAN+rVV10 converged them, and any other method is a single point on those. This sort of step missed our check against measurements. Against 10 barriers from the gas to the dissociation of H₂, CH₄ and NH₃ on elemental metals, derived from experiments, r²SCAN+rVV10 was off by 0.34 eV on average (55% of their mean size), and too low in 9. Of 24 differences over 0.3 eV between those cases, r²SCAN+rVV10 had the right sign in 24, and was off by 0.26 eV (35%) on average. Most of the references are for a rigid face, where ours relaxes. That of H₂ on Ru is on the way in from the gas, where ours is a later saddle. No precursor was checked. RPBE has no dispersion term, so can put a state that dispersion binds, as it does a large adsorbed molecule, far too high. The methods' agreement is therefore also counted without it."], "members": [{"member": "NiPr₂", "r²SCAN+rVV10": 0.54, "rev-vdW-DF2": 0.52, "RPBE": 1.32}, {"member": "SiH₃", "note": "No saddle was found.", "r²SCAN+rVV10": 0.0}]}, {"quantity": "the reaction energy, in eV", "methods_and_checks": ["Plane-wave PAW DFT on slabs in the DFT code, with no zero-point terms. A learned potential proposed the structures, r²SCAN+rVV10 converged them, and any other method is a single point on those. This sort of step missed our check against measurements. Against 10 barriers from the gas to the dissociation of H₂, CH₄ and NH₃ on elemental metals, derived from experiments, r²SCAN+rVV10 was off by 0.34 eV on average (55% of their mean size), and too low in 9. Of 24 differences over 0.3 eV between those cases, r²SCAN+rVV10 had the right sign in 24, and was off by 0.26 eV (35%) on average. Most of the references are for a rigid face, where ours relaxes. That of H₂ on Ru is on the way in from the gas, where ours is a later saddle. No precursor was checked. RPBE has no dispersion term, so can put a state that dispersion binds, as it does a large adsorbed molecule, far too high. The methods' agreement is therefore also counted without it."], "members": [{"member": "NiPr₂", "r²SCAN+rVV10": -4.12, "rev-vdW-DF2": -3.56, "RPBE": -1.64}, {"member": "SiH₃", "r²SCAN+rVV10": -5.68, "rev-vdW-DF2": -4.88, "RPBE": -3.9}], "agreement": {"margin": 0.03, "all methods but RPBE": {"on_each_member's_sign": {"agree": 2, "disagree": 0}, "on_each_pair's_order": {"agree": 1, "disagree": 0}}, "all methods": {"on_each_member's_sign": {"agree": 2, "disagree": 0}, "on_each_pair's_order": {"agree": 1, "disagree": 0}}, "rev-vdW-DF2 against r²SCAN+rVV10": {"on_each_member's_sign": {"agree": 2, "disagree": 0}, "on_each_pair's_order": {"agree": 1, "disagree": 0}, "mean_difference": 0.68, "mean_absolute_difference_as_percent_of_the_mean_size": 13.9, "mean_absolute_difference_in_changes_between_members_as_percent_of_their_mean_size": 15.4}, "RPBE against r²SCAN+rVV10": {"on_each_member's_sign": {"agree": 2, "disagree": 0}, "on_each_pair's_order": {"agree": 1, "disagree": 0}, "mean_difference": 2.13, "mean_absolute_difference_as_percent_of_the_mean_size": 43.5, "mean_absolute_difference_in_changes_between_members_as_percent_of_their_mean_size": 44.9}}}]}